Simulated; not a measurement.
{"film": "amorphous InGaZnO₄", "defect": "one added H", "method": "Plane-wave PAW DFT in VASP 6.6.1, with the potentials In_d, Ga_d_GW, Zn, O and H, at 450 eV, in a periodic amorphous cell of about 72 metal atoms, made self-consistent at the one k-point (¼, ¼, ¼). Each run begins with a rough one in PBEsol, which in a charged cell gives a BRMIX warning, as it starts from neutral atoms. Every run is a single point at a structure that r²SCAN relaxed in our DFT code, in a cell that a learned potential had quenched. A defect's structure is a minimum from a search about one site. It needn't be the lowest there, nor its charge the stable one. The cell has one defect for about 100 O, and a uniform background cancels any charge. Its O are matched to the perfect film's by the least movement, which also names any vacant site, and a distance from the defect is from the nearest of that site and its H. The O K edge is the absorption of X-rays by one O's 1s electron, in the dipole approximation, as the mean of three polarisations. The cell is made self-consistent, without spin, with a whole 1s electron or half of one taken from that O and from the cell, in the meta-GGA r²SCAN or LAK. With that density held, the empty levels are found at four special k-points. A line's energy is its level, plus the cost in total energy of the whole hole in the same functional, plus one constant for each method, which puts crystalline ZnO's highest peak at 537.6 eV, the median of seven published spectra, which span 1.1 eV. Lines are Gaussians, 1 eV wide at half height, and there are no vibrations or excitations of a second electron. Everything is for 528 to 548 eV. The edge is where the cross-section first reaches 0.25 Mb, the mean energy is weighted by it, and a peak is a maximum that stands out by 3% of the highest. An initial-state shift is the depth of r²SCAN's 1s level with no hole, less the mean in the perfect cell. For that, the levels of the half of the atoms that lie furthest from the defect are aligned with the perfect cell's. The O is the hydroxyl's, or at a vacancy the one within 4 Å whose level the vacancy changes most, up or down. It's compared with the O at the same site of the perfect film. A film's spectrum would be the mean over all its O. The initial-state shifts aren't corrected for the charged defect's periodic images or background. In, Ga and Zn count as bonded to O within 2.65, 2.35 and 2.5 Å, and to H within 2.45, 2.2 and 2.25, and H to O within 1.3.", "film's_making": "The film is modelled by 8 cubic, periodic and stoichiometric cells of 168 atoms, with no surface and no hydrogen of their own. A learned potential cooled each from a melt, at 10 K/ps from 1,900 to 700 K, at no pressure. r²SCAN relaxed the cells to zero pressure, though a cube keeps a shear stress of about 1 GPa, and aged them: it put a vacancy (neutral, and +2) or a proton at each O, or a hydride beside each metal atom, relaxed, undid that and relaxed again, and kept any form that was over 0.04 eV lower with no O–O or metal–metal bond. A wider search can still find lower ones. A sputtered or ALD film isn't made so, and its structure may differ.", "known_errors": "At three sites in r²SCAN with a whole hole, a 3×3×3 mesh in place of the four k-points changed the cross-section by 1% on average, and moved the edge and peaks by at most 0.1 eV, though a faint peak can come or go. No larger cell was tried, and no second code has repeated a spectrum.", "lab_check": "Six measured peaks of crystalline β-Ga₂O₃, In₂O₃ and Mg(OH)₂ were compared with our nearest ones. On the scale that we had fixed beforehand, from the highest peaks of ZnO and MgO, r²SCAN's with a whole hole were 1.0 eV off on average, or 30% of the peaks' spacing, which misses our bar of 15%. That matched different peaks of MgO, so after seeing the spectra we set the scale here on ZnO alone. On it the miss is 0.5 eV (15%) with a whole hole in either functional, which is no fresh test. Half a hole does as well on the oxides, but gives no separate first peak in the hydroxide. The heights weren't checked, and we found no measured spectrum of a film like these or of a defect.", "series": "O K edges: added H atoms in amorphous InGaZnO₄", "cell": {"name": "cell 2, site 100", "atoms_with_no_defect": "In24 Ga24 Zn24 O96", "side_Å": 12.93, "film's_density_g/cm³": 5.84}, "charge": "+1", "hydrogen_is": "a hydroxyl", "atoms_within_4_Å_of_the_defect_or_described_below,_by_their_numbers_in_this_cell,_xyz_in_Å": "H 168: 0.00 0.00 0.00; O 119: -0.03 0.90 -0.40; O 74: -0.38 -1.61 0.92; Zn 69: -1.11 0.14 -2.18; Zn 68: -2.20 -0.85 0.89; In 0: 1.55 2.09 0.41; O 154: 0.17 -1.42 -2.23; O 140: -2.32 -1.05 -1.05; In 8: 0.57 -0.91 2.63; In 12: -0.94 -2.81 -0.93; Ga 29: 1.97 -1.73 -1.88; O 90: 1.77 0.87 2.59; O 72: -1.01 0.53 3.14; O 152: 0.12 3.10 1.61; O 164: 2.63 -2.38 -0.29; O 87: 2.78 -0.11 -2.25; O 121: -3.22 0.96 1.23; O 100: -2.15 1.82 -2.26; In 7: -2.79 2.38 -0.32; O 80: 3.52 0.99 0.47; O 81: 1.40 2.95 -1.74; Ga 36: -0.48 2.91 -2.42", "about_this_form": ["The film doesn't go back once this defect is undone, so its changes include a lasting rearrangement."], "O": "atom 119", "is": "a hydroxyl's O", "neighbours_(and_how_many_O_each_metal_has)": "In at 2.14 Å (6 O), Zn at 2.21 Å (6 O); H at 0.981 Å", "from_the_defect_Å": 0.98, "in_the_perfect_film": "Zn at 1.93 Å (4 O), In at 2.06 Å (6 O), In at 2.12 Å (5 O)", "moved_from_there_Å": 0.82, "initial-state_shift_in_r²SCAN_eV": 0.24, "of_which_the_change_from_the_perfect_film_eV": 0.76, "absorption_in_the_perfect_film": {"cross-section_in_Mb_at_every_0.5_eV_from_528_eV": {"r²SCAN, whole hole": "0.00 0.00 0.00 0.00 0.01 0.05 0.16 0.35 0.55 0.71 0.74 0.73 0.84 0.77 0.63 0.59 0.59 0.65 0.81 0.93 0.93 0.79 0.62 0.50 0.44 0.43 0.42 0.39 0.38 0.40 0.39 0.33 0.31 0.31 0.32 0.33 0.35 0.37 0.37 0.34 0.31", "r²SCAN, half a hole": "0.00 0.00 0.00 0.01 0.05 0.12 0.23 0.36 0.53 0.68 0.69 0.80 0.89 0.81 0.71 0.66 0.66 0.75 0.87 1.09 1.18 1.02 0.81 0.65 0.60 0.59 0.53 0.51 0.53 0.51 0.43 0.39 0.38 0.37 0.37 0.39 0.41 0.41 0.40 0.37 0.33", "LAK, whole hole": "0.00 0.00 0.00 0.00 0.02 0.06 0.17 0.35 0.55 0.70 0.72 0.73 0.84 0.78 0.64 0.57 0.56 0.64 0.80 0.93 0.90 0.76 0.59 0.47 0.42 0.42 0.41 0.37 0.36 0.38 0.38 0.33 0.31 0.32 0.32 0.33 0.35 0.36 0.36 0.33 0.30"}, "peaks_in_eV_(and_Mb)": {"r²SCAN, whole hole": "532.8 (0.75), 534.1 (0.85), 537.7 (0.95), 546.6 (0.37)", "r²SCAN, half a hole": "533.9 (0.89), 537.9 (1.18), 546.3 (0.42)", "LAK, whole hole": "534.1 (0.84), 537.6 (0.94), 542.7 (0.39), 546.6 (0.36)"}, "edge_eV": {"r²SCAN, whole hole": 531.26, "r²SCAN, half a hole": 531.08, "LAK, whole hole": 531.23}, "mean_energy_eV": {"r²SCAN, whole hole": 538.3, "r²SCAN, half a hole": 538.46, "LAK, whole hole": 538.26}}, "absorption_with_the_defect": {"cross-section_in_Mb_at_every_0.5_eV_from_528_eV": {"r²SCAN, whole hole": "0.00 0.00 0.00 0.00 0.00 0.00 0.01 0.05 0.13 0.31 0.50 0.56 0.54 0.52 0.66 0.86 0.90 0.84 0.82 0.95 1.20 1.30 1.08 0.86 0.77 0.71 0.56 0.42 0.35 0.32 0.31 0.31 0.31 0.30 0.29 0.33 0.37 0.36 0.34 0.36 0.41", "r²SCAN, half a hole": "0.00 0.00 0.00 0.00 0.00 0.01 0.03 0.07 0.18 0.33 0.47 0.57 0.50 0.47 0.59 0.68 0.70 0.64 0.60 0.66 0.83 1.09 1.36 1.37 1.31 1.22 0.99 0.75 0.59 0.50 0.44 0.42 0.38 0.34 0.35 0.39 0.40 0.39 0.38 0.41 0.44", "LAK, whole hole": "0.00 0.00 0.00 0.00 0.00 0.00 0.01 0.04 0.12 0.28 0.48 0.57 0.56 0.55 0.66 0.86 0.91 0.85 0.83 0.93 1.14 1.26 1.06 0.84 0.74 0.69 0.57 0.43 0.36 0.32 0.31 0.31 0.32 0.32 0.30 0.32 0.36 0.37 0.35 0.36 0.39"}, "peaks_in_eV_(and_Mb)": {"r²SCAN, whole hole": "533.5 (0.56), 535.8 (0.90), 538.4 (1.31)", "r²SCAN, half a hole": "533.5 (0.57), 535.8 (0.70), 539.2 (1.40)", "LAK, whole hole": "535.8 (0.91), 538.4 (1.26)"}, "edge_eV": {"r²SCAN, whole hole": 532.36, "r²SCAN, half a hole": 532.25, "LAK, whole hole": 532.44}, "mean_energy_eV": {"r²SCAN, whole hole": 538.97, "r²SCAN, half a hole": 539.52, "LAK, whole hole": 538.99}}, "change_from_the_perfect_film_eV": {"edge": {"r²SCAN, whole hole": 1.1, "r²SCAN, half a hole": 1.17, "LAK, whole hole": 1.21}, "mean energy": {"r²SCAN, whole hole": 0.67, "r²SCAN, half a hole": 1.06, "LAK, whole hole": 0.73}}, "run_times": ["r²SCAN ground state, with core levels and field gradients, in VASP, 2 runs (168 to 169 atoms): 955 to 1,333 s each on 16 vCPUs (AMD EPYC).", "r²SCAN single point with a core hole, and its absorption at that density, in VASP, 2 runs (168 to 169 atoms): 1,634 to 2,105 s each on 16 vCPUs (AMD EPYC).", "r²SCAN single point with half a core hole, and its absorption at that density, in VASP, 2 runs (168 to 169 atoms): 2,652 to 2,767 s each on 16 vCPUs (AMD EPYC).", "LAK single point with a core hole, and its absorption at that density, in VASP, 2 runs (168 to 169 atoms): 1,753 to 3,784 s each on 16 vCPUs (AMD EPYC).", "LAK ground state, with core levels and field gradients, in VASP, 2 runs (168 to 169 atoms): 508 to 992 s each on 16 vCPUs (AMD EPYC, Intel Xeon)."]}